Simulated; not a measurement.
{"formula": "Si2C2H3Cl5", "space_group": "P-1", "property": "electric field gradients and quadrupole couplings", "method": {"name": "r²SCAN+rVV10", "program": "dft", "known_error": "In our tests on 74 crystals, 83 quadrupole couplings of various elements lay typically 10% from the measured ones, and within 25% four times in five, though small ones can be far off."}, "notes": ["The gradients are for atoms at rest. Vzz is the tensor's principal value of largest size. A coupling is the size of eQVzz/h, for the isotope's tabulated quadrupole moment Q (Stone, IAEA, INDC(NDS)-0833, 2021). A site's number counts its element's sites in the structure's order.", "Our tests had no ²H. Where water or a CH₃, NH₃ or NH₄ group turns, a measured coupling is an average, and can be far smaller.", "The remaining notes are on the crystal's structure and ground state.", "In a crystal of molecules, the gap in r²SCAN+rVV10 was typically 35 to 45% narrower than by G₀W₀ in our tests."], "values": {"sites": {"Si1": {"Vzz_1e21_V_per_m2": -6.05, "asymmetry": 0.73}, "Si2": {"Vzz_1e21_V_per_m2": -4.76, "asymmetry": 0.15}, "C1": {"Vzz_1e21_V_per_m2": 1.66, "asymmetry": 0.47}, "C2": {"Vzz_1e21_V_per_m2": 1.25, "asymmetry": 0.61}, "H1": {"Vzz_1e21_V_per_m2": 2.68, "asymmetry": 0.05, "isotope": "2H", "quadrupole_coupling_size_MHz": 0.185, "highest_NQR_line_MHz": 0.141}, "H2": {"Vzz_1e21_V_per_m2": 2.72, "asymmetry": 0.05, "isotope": "2H", "quadrupole_coupling_size_MHz": 0.188, "highest_NQR_line_MHz": 0.143}, "H3": {"Vzz_1e21_V_per_m2": 2.63, "asymmetry": 0.04, "isotope": "2H", "quadrupole_coupling_size_MHz": 0.182, "highest_NQR_line_MHz": 0.138}, "Cl1": {"Vzz_1e21_V_per_m2": 19.5, "asymmetry": 0.03, "Vzz_axis": "towards a neighbouring Si", "isotope": "35Cl", "quadrupole_coupling_size_MHz": 38.6, "highest_NQR_line_MHz": 19.3}, "Cl2": {"Vzz_1e21_V_per_m2": 19.4, "asymmetry": 0.07, "Vzz_axis": "towards a neighbouring Si", "isotope": "35Cl", "quadrupole_coupling_size_MHz": 38.4, "highest_NQR_line_MHz": 19.2}, "Cl3": {"Vzz_1e21_V_per_m2": 18.6, "asymmetry": 0.06, "Vzz_axis": "towards a neighbouring Si", "isotope": "35Cl", "quadrupole_coupling_size_MHz": 36.7, "highest_NQR_line_MHz": 18.3}, "Cl4": {"Vzz_1e21_V_per_m2": 19.9, "asymmetry": 0.06, "Vzz_axis": "towards a neighbouring Si", "isotope": "35Cl", "quadrupole_coupling_size_MHz": 39.3, "highest_NQR_line_MHz": 19.7}, "Cl5": {"Vzz_1e21_V_per_m2": 19.5, "asymmetry": 0.01, "Vzz_axis": "towards a neighbouring Si", "isotope": "35Cl", "quadrupole_coupling_size_MHz": 38.4, "highest_NQR_line_MHz": 19.2}}}, "structure": {"cell": {"a": 6.124, "b": 8.277, "c": 8.92, "alpha": 90.12, "beta": 82.17, "gamma": 79.84}, "sites": [["Si", "2i", 0.0038, 0.4536, 0.1833], ["Si", "2i", 0.1899, 0.163, 0.7389], ["C", "2i", 0.0195, 0.2983, 0.0288], ["C", "2i", 0.1408, 0.3416, 0.8731], ["H", "2i", 0.1029, 0.1807, 0.0677], ["H", "2i", 0.152, 0.7171, 0.9812], ["H", "2i", 0.3108, 0.3611, 0.8859], ["Cl", "2i", 0.1036, 0.9054, 0.2947], ["Cl", "2i", 0.1532, 0.6271, 0.6228], ["Cl", "2i", 0.3282, 0.4695, 0.2107], ["Cl", "2i", 0.363, 0.2079, 0.5379], ["Cl", "2i", 0.3746, 0.9686, 0.833]], "relaxed_in": "r²SCAN+rVV10", "starting_structure": "a measured one from the Crystallography Open Database"}, "ground_state": {"method": "r²SCAN+rVV10", "program": "dft", "energy_above_hull_meV_per_atom": 32, "magnetic_order": "none"}, "notes_on_the_results": {"notes": ["By Löwdin's projections, Cl1's p orbital along the axis of Vzz holds 1.55 electrons, and the two across it 1.91 each on average; Cl4's p orbital along the axis of Vzz holds 1.55 electrons, and the two across it 1.90 each on average; Cl5's p orbital along the axis of Vzz holds 1.56 electrons, and the two across it 1.91 each on average. These counts move charge from anions to cations, so they compare only between sites with like neighbours, and to about 0.03 electron. In our tests such counts followed large changes of a gradient, but not always those of about 10%."]}, "run_times": {"this_property": ["r²SCAN+rVV10 single point with electric field gradients (24 atoms, 90 k-points): 25 s on 16 vCPUs (Intel Xeon).", "r²SCAN+rVV10 single point (24 atoms, 90 k-points): 41 s on 16 vCPUs (Intel Xeon).", "Together these used 18 vCPU-minutes."]}}